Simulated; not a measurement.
{"formula": "LuAuAl", "space_group": "P-62m", "property": "relaxed structure and formation energy", "method": {"name": "r²SCAN", "program": "our DFT code", "known_error": "On alloys and other crystals with few anions or none in our tests, it missed measured formation enthalpies by 0.05 eV per atom and volumes by 1.5% on average. Its competing phases and elements may have used one too. Put on one zero, their energies agreed within 0.13 meV per atom in nine of ten, but about one magnetic run in fifty ended in another state."}, "notes": ["A learned potential took the relaxation's first steps, and DFT finished it. No distortion of lower symmetry was looked for, except any that an order of spins or orbitals brings, so the crystal may be unstable against one.", "The values with spin–orbit coupling rest on a further run, with no atom moved. All the others leave it out. In our tests on six compounds, our DFT code and VASP differed by 0.01 eV per atom on average in the coupling's effect on the formation energy.", "The hull is built from a list of measured and predicted phases of these elements, in the same method. Most of those were relaxed by a learned potential and then loosely by DFT, which in a few left the potential's cell as it was.", "In our tests the cohesive energies of 22 transition metals missed by 0.4 eV per atom on average, and a compound carries its elements' errors in proportion.", "The states at the Fermi level are averaged over about 0.1 eV.", "A label such as Au1 counts that element's sites, in the structure's order.", "The formation energy is relative to hcp Lu (ferromagnetic in r²SCAN, unlike the real metal; the moments lower it by about 25 meV per atom), fcc Au and fcc Al."], "structure": {"cell": {"a": 7.129, "c": 4.048}, "sites": [["Lu", "3f", 0.4144, 0, 0], ["Au", "1a", 0, 0, 0], ["Au", "2d", "1/3", "2/3", 0.5], ["Al", "3g", 0.7577, 0, 0.5]], "relaxed_in": "r²SCAN", "before_relaxation": {"source": "a calculated one from the Materials Project", "space_group": "P-62m", "cell": {"a": 7.093, "c": 4.071}, "sites": [["Lu", "3f", 0.4146, 0, 0], ["Au", "1a", 0, 0, 0], ["Au", "2d", "1/3", "2/3", 0.5], ["Al", "3g", 0.7588, 0, 0.5]]}}, "values": {"formation_energy_eV_per_atom": -0.849, "energy_above_hull_meV_per_atom": 0, "cohesive_energy_eV_per_atom": 4.63, "band_gap_eV": 0.0, "states_at_fermi_level_per_eV_per_atom": 0.48, "unenhanced_sommerfeld_coefficient_mJ_per_K2_per_mol_of_atoms": 1.14, "density_g_per_cm3": 11.15, "volume_Å3_per_atom": 19.8, "magnetic_order": "none", "formation_energy_with_spin_orbit_eV_per_atom": -0.891, "band_gap_with_spin_orbit_eV": 0.0, "states_at_fermi_level_with_spin_orbit_per_eV_per_atom": 0.46, "dimensions_of_bonding": 3, "is_polar": false, "nearest_neighbours_Å": {"Au–Al": 2.66, "Lu–Au": 2.95}, "neighbours": {"Lu": "5 Au at 2.95 Å and 6 Al (2 at 3.18 and 4 at 3.27 Å)", "Au1": "6 Al at 2.66 Å and 3 Lu at 2.95 Å", "Au2": "3 Al at 2.76 Å and 6 Lu at 2.95 Å", "Al": "4 Au (2 at 2.66 and 2 at 2.76 Å), 2 Al at 2.99 Å and 6 Lu (2 at 3.18 and 4 at 3.27 Å)"}, "shortest_distances_of_other_pairs_Å": {"Lu–Lu": 3.72}, "lowest_mixture_of_other_formulas": [{"formula": "LuAuAl2", "space_group": "Cmcm", "share_of_atoms": 0.667, "formation_energy_eV_per_atom": -0.683, "structure_is_from": "Alexandria"}, {"formula": "LuAu", "space_group": "Cmcm", "share_of_atoms": 0.333, "formation_energy_eV_per_atom": -0.934, "structure_is_by_analogy": true}], "energy_above_that_mixture_meV_per_atom": -82}, "notes_on_the_results": {"notes": ["The LuAu in the mixture lies 17 meV per atom below a measured form, which is in space group Pm-3m (COD 1510226).", "Another structure of this formula, one built by analogy with a form of TmAuAl, in space group Pnma, lies 7 meV per atom above the crystal.", "The relaxed crystal is itself among the listed phases, one from the Materials Project, and the Materials Project or the COD lists a sample in its space group.", "No lower state came from starting with parallel or opposed spins."]}, "run_times": {"relaxation_and_ground_state": ["Our DFT code, r²SCAN single point, 11 runs: from 11 s (9 atoms, 225 k-points, light settings) to 54 s (18 atoms, 5×5×5 k-mesh, spin-polarised, light settings) on 4 vCPUs (AMD EPYC), summing to 4.2 min.", "Our DFT code, r²SCAN single point, 3 runs (18 atoms, spin-polarised, light settings): from 30 s (162 k-points) to 37 s (180 k-points) on 16 vCPUs (AMD EPYC), summing to 1.7 min.", "Our DFT code, r²SCAN relaxation (9 atoms, 243 k-points, 5 steps): 29 s on 4 vCPUs (AMD EPYC).", "Our DFT code, r²SCAN relaxation (9 atoms, 588 k-points, 5 steps): 16 s on 16 vCPUs (AMD EPYC).", "Our DFT code, r²SCAN single point with band energies (9 atoms, 360 k-points, bands at 120 k-points): 14 s on 16 vCPUs (AMD EPYC).", "Our DFT code, r²SCAN single point with density of states (9 atoms, 112 k-points, 896-point k-mesh for the density of states): 23 s on 4 vCPUs (AMD EPYC).", "Our DFT code, r²SCAN+SOC single point with density of states (9 atoms, 112 k-points, 896-point k-mesh for the density of states): 31 s on 16 vCPUs (AMD EPYC).", "Together these used 64 vCPU-minutes."]}}